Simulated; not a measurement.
{"formula": "CaFeSi2O6", "space_group": "C2/c", "property": "the electronic and static permittivities, Born charges and optical vibrations at Γ", "method": {"name": "the dielectric response, starting from the crystal as relaxed in r²SCAN+rVV10", "program": "our DFT code", "run_in": "PBEsol+U", "as_run": ["Perturbation theory here doesn't take r²SCAN+rVV10 with spin, so the crystal was relaxed again in PBEsol+U, with a U of 3.5 eV on Fe. Its cell is then 1.6% larger, and its gap on the k-mesh is 2.86 eV."], "in_general": "Perturbation theory gives the electronic permittivity and Born charges, without dispersion corrections. Where it can't take the ground state's functional, the crystal is relaxed in another. Harmonic vibrations give the ions' part. Against measurements, r²SCAN's electronic permittivity was typically 5% off (HSE06's 2%), at worst 31% high or 66% low, and the top frequency 3%. Across 120 crystals, r²SCAN's static permittivity was typically 4% off below 20, and 21% above. Our DFT code gives the electrons' response and force constants. A repeat uses VASP. Our own scripts take slopes where VASP gives only forces or Berry phases, impose symmetry and sum rules, find the modes, and apply Gonze and Lee's formulas.", "caveats": ["In our tests on other crystals, without a U, PBEsol's electronic permittivity was typically 10% above measurement, and more at narrow gaps."]}, "notes": ["Our DFT code calculated the response to a field and the vibrations at Γ by perturbation theory in PBEsol+U, for the relaxed crystal, in its magnetic order and averaged over that order's domains."], "structure": {"cell": {"a": 9.821, "b": 8.942, "c": 5.212, "beta": 104.14}, "sites": [["Ca", "4e", 0, 0.1985, 0.25], ["Fe", "4e", 0, 0.5886, 0.25], ["Si", "8f", 0.2115, 0.0939, 0.7681], ["O", "8f", 0.1202, 0.4079, 0.154], ["O", "8f", 0.1359, 0.2487, 0.6751], ["O", "8f", 0.1488, 0.022, 0.0114]], "relaxed_in": "r²SCAN+rVV10", "starting_structure": "a measured one from the Crystallography Open Database"}, "values": {"electronic_permittivity": 3.36, "static_permittivity": 9.8, "refractive_index": 1.833, "birefringence": 0.035, "lowest_optical_vibration_at_Γ_in_cm⁻¹": 104, "highest_vibration_at_Γ_without_the_longitudinal_shift_in_cm⁻¹": 1025, "highest_vibration_at_Γ_with_the_longitudinal_shift_in_cm⁻¹": 1097}, "notes_on_the_results": {"notes": ["Perturbation theory here doesn't take r²SCAN+rVV10 with spin, so the crystal was relaxed again in PBEsol+U, with a U of 3.5 eV on Fe. Its cell is then 1.6% larger, and its gap on the k-mesh is 2.86 eV. In our tests on other crystals, without a U, PBEsol's electronic permittivity was typically 10% above measurement, and more at narrow gaps.", "Electronic permittivity ε∞, with the ions held: 3.34 along b, and from 3.30 to 3.43 in the plane of a and c, with a mean of 3.36. Well below the gap and above the vibrations, the mean gives a refractive index of 1.833, and the birefringence is 0.035.", "Born charges in e, as means over directions: Ca +2.50, Fe +2.32, Si +3.26, O1 −1.87 (principal values −2.36, −1.69 and −1.56), O2 −1.88 (principal values −2.60, −1.70 and −1.34), O3 −1.92 (principal values −2.87, −1.50 and −1.40).", "Static permittivity, with the ions free and the cell held: 8.82 along b, and from 8.53 to 12.0 in the plane of a and c, with a mean of 9.78. Of the 6.43 that the ions add to the mean, 1.01 comes from the vibration at 118 cm⁻¹ (kinetic energy 44% Ca, 37% O and 17% Fe), 0.78 from that at 283 cm⁻¹ (40% O, 39% Ca and 13% Si) and 0.75 from that at 189 cm⁻¹ (41% Fe, 29% Ca and 27% O). The polar vibrations' mean frequency, weighted by what each adds and taken over inverse squares, is 202 cm⁻¹.", "Optical vibrations at Γ, without the longitudinal shift, run from 104 to 1025 cm⁻¹, and number 57. The lowest one's kinetic energy is 56% Ca, 16% Si, 16% O and 12% Fe, and the highest one's 58% O and 42% Si. With the field that a long polar wave brings, the highest frequency in any direction is 1097 cm⁻¹."]}, "run_times": {"this_calculation": ["Our DFT code, PBEsol+U single point, 3 runs (40 atoms, spin-polarised): from 11 s (3×3×3 k-mesh) to 2.5 min (80 k-points) on 16 vCPUs, summing to 3.3 min.", "Our DFT code, PBEsol+U search for the lowest filling of the orbitals (40 atoms, 8 k-points, spin-polarised, light settings): 4.1 min on 4 vCPUs (AMD EPYC).", "Our DFT code, PBEsol+U relaxation (40 atoms, 3×3×3 k-mesh, spin-polarised, 8 steps): 2.7 min on 16 vCPUs (Intel Xeon).", "Our DFT code, PBEsol+U single point with band energies, 2 runs (40 atoms, 80 k-points, spin-polarised): 63 s (bands at 76 k-points) and 67 s (bands at 14 k-points) on 16 vCPUs (AMD EPYC).", "Our DFT code, PBEsol+U DFPT Γ-point phonons, permittivity and Born charges with their ground state (40 atoms, 36 k-points, 4×4×4 k-mesh for the field's response in a reduced basis, spin-polarised): 4.4 h on 16 vCPUs (AMD EPYC).", "Together these used 73 vCPU-hours."]}}